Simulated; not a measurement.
{"formula": "Hf6CrRu5", "space_group": "Immm", "property": "magnetic ground state among collinear orders", "method": {"name": "r²SCAN", "program": "dft", "known_error": "On metals of V to Ni other than oxides and halides in our tests, it told rightly whether a magnet has a net moment or is an antiferromagnet in 82 of 96, made strong magnets' net moments 14% too large on average, and gave moments to 13 of 22 that have no magnetic order. Its competing phases and elements may have used any of our builds. Put on one zero, their energies agreed within 0.13 meV per atom in nine of ten, but about one magnetic run in fifty ended in another state."}, "notes": ["The moments are spins alone, and a site's is that within a sphere whose radius is about 0.4 of its atom's shortest bond.", "A label such as Hf1 counts that element's sites, in the structure's order.", "The values with spin–orbit coupling rest on a further run, with no atom moved and the spins started along c. All the others leave it out.", "Moments that are too large can reverse the polarisation's sign, as they do in iron.", "r²SCAN puts the magnetic metals Cr, Fe and Co too low in energy beside many of their compounds, so one that has been made can seem unstable, most of all where that element is among its competing phases.", "In our tests r²SCAN made most magnetic metals' net moments too large, a few by over half. A weak moment can be several times too large, and even a large one may not be real."], "caution": "Some of these results are doubtful; see the notes after them.", "structure": {"cell": {"a": 4.57, "b": 6.483, "c": 13.696}, "sites": [["Hf", "4g", 0, 0.2524, 0], ["Hf", "8l", 0, 0.2482, 0.3327], ["Cr", "2b", 0, 0.5, 0.5], ["Ru", "2c", 0.5, 0.5, 0], ["Ru", "4i", 0, 0, 0.1646], ["Ru", "4j", 0.5, 0, 0.3328]], "relaxed_in": "r²SCAN", "starting_structure": "a calculated one from the Alexandria database"}, "values": {"magnetic_order": "ferromagnetic", "kind_of_order_is_decided_in_this_method": true, "net_moment_μB_per_formula_unit": 1.83, "magnetisation_T": 0.1, "site_moments_μB": {"Hf1": -0.06, "Hf2": -0.05, "Cr": 2.24, "Ru2": 0.03}, "spin_polarisation_at_fermi_level_percent": -59, "with_spin_orbit": {"sizes_of_spin_moments_μB": {"Cr": 2.15}, "net_spin_moment_μB_per_formula_unit": 1.7}, "without_it_on_the_same_k_points": {"sizes_of_spin_moments_μB": {"Cr": 2.11}, "net_spin_moment_μB_per_formula_unit": 1.66}, "list_of_orders": [{"order": "parallel spins", "energy_meV_per_magnetic_atom": 0}, {"order": "spins opposed in none of the Cr–Cr pairs at 4.57 Å, half at 6.48 Å and 1/4 at 7.91 Å", "energy_meV_per_magnetic_atom": 11.3}, {"order": "spins opposed in all of the Cr–Cr pairs at 4.57 Å, all at 6.48 Å and half at 7.91 Å", "energy_meV_per_magnetic_atom": 19.2}, {"order": "spins opposed in none of the Cr–Cr pairs at 4.57 Å, all at 6.48 Å and half at 7.91 Å", "energy_meV_per_magnetic_atom": 25}]}, "ground_state": {"method": "r²SCAN", "program": "dft", "energy_above_hull_meV_per_atom": 39}, "notes_on_the_results": {"notes": ["By their coarse meshes of k-points, the list's energies can be several meV off.", "The polarisation is averaged over about 0.1 eV, and is negative since it favours the minority spin.", "This is the lowest state found from seven collinear starts. The list's distances and energies, per Cr, are from rougher runs with fewer k-points, on the structure relaxed from parallel spins. With the two compared states relaxed and with the full k-points, the best other state of short period (spins opposed in all of the pairs at 4.57 Å, all at 6.48 Å and half at 7.91 Å) lies 21 meV per Cr higher. An order that turns over less often, as with two layers up and two down, or unevenly, as with one spin in four, lies closer to parallel spins, at +11.3 meV per Cr with the full k-points, but isn't counted as the best other state. The list leaves out further states, from +31 up."]}}